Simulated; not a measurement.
{"formula": "CoSeO4·5H2O", "space_group": "P-1", "property": "magnetic ground state among collinear orders", "method": {"name": "r²SCAN+U+rVV10 (U = 2.3 eV on Co)", "program": "dft", "known_error": "On oxides and halides with a U in our tests, it told rightly whether a magnet has a net moment or is an antiferromagnet in 158 of 184, missed measured ordered moments by 0.3 μB on average, and gave an order to 10 of 11 that really have none."}, "notes": ["The moments are spins alone, and a site's is that within a sphere whose radius is about 0.4 of its atom's shortest bond.", "A label such as Co1 counts that element's sites, in the structure's order.", "In our tests on oxides, the gap in r²SCAN with a U missed measured ones by 0.5 eV on average, and was about as often too wide as too narrow."], "caution": "Some of these results are doubtful; see the notes after them.", "values": {"magnetic_order": "ferromagnetic", "kind_of_order_is_decided_in_this_method": false, "net_moment_μB_per_formula_unit": 3.0, "magnetisation_T": 0.19, "site_moments_μB": {"Co1": 2.62, "Co2": 2.63}, "list_of_orders": [{"order": "spins opposed in none of the Co1–Co2 pairs at 5.42 Å, none of the Co1–Co1 pairs at 6.16 Å and all at 6.26 Å", "energy_meV_per_magnetic_atom": -0.4}, {"order": "spins opposed in none of the Co1–Co2 pairs at 5.42 Å, all of the Co1–Co1 pairs at 6.16 Å and none at 6.26 Å", "energy_meV_per_magnetic_atom": -0.4}, {"order": "spins opposed in none of the Co1–Co2 pairs at 5.42 Å, all of the Co1–Co1 pairs at 6.16 Å and all at 6.26 Å", "energy_meV_per_magnetic_atom": -0.4}, {"order": "spins opposed in all of the Co1–Co2 pairs at 5.42 Å, none of the Co1–Co1 pairs at 6.16 Å and all at 6.26 Å", "energy_meV_per_magnetic_atom": -0.1}, {"order": "parallel spins", "energy_meV_per_magnetic_atom": 0}]}, "structure": {"cell": {"a": 6.16, "b": 6.263, "c": 10.449, "alpha": 76.25, "beta": 81.85, "gamma": 70.98}, "sites": [["Co", "1a", 0, 0, 0], ["Co", "1g", 0, 0.5, 0.5], ["H", "2i", 0.109, 0.1583, 0.709], ["H", "2i", 0.1052, 0.3138, 0.0949], ["H", "2i", 0.1681, 0.6217, 0.8865], ["H", "2i", 0.2244, 0.7889, 0.5108], ["H", "2i", 0.2694, 0.9393, 0.298], ["H", "2i", 0.2451, 0.6087, 0.6475], ["H", "2i", 0.3015, 0.1062, 0.3772], ["H", "2i", 0.3453, 0.1596, 0.6293], ["H", "2i", 0.3497, 0.1743, 0.8711], ["H", "2i", 0.4399, 0.898, 0.8945], ["Se", "2i", 0.3569, 0.5279, 0.2109], ["O", "2i", 0.0279, 0.7321, 0.9163], ["O", "2i", 0.1451, 0.6922, 0.5754], ["O", "2i", 0.1753, 0.7909, 0.1733], ["O", "2i", 0.1796, 0.1961, 0.6209], ["O", "2i", 0.2922, 0.4109, 0.3646], ["O", "2i", 0.3055, 0.0328, 0.9018], ["O", "2i", 0.3523, 0.3645, 0.1104], ["O", "2i", 0.3476, 0.9436, 0.3715], ["O", "2i", 0.3822, 0.4479, 0.7967]], "relaxed_in": "r²SCAN+U+rVV10 (U = 2.3 eV on Co)", "starting_structure": "a calculated one from the Materials Project"}, "ground_state": {"method": "r²SCAN+U+rVV10", "program": "dft", "energy_above_hull_meV_per_atom": 0}, "notes_on_the_results": {"notes": ["By their coarse meshes of k-points, the list's energies can be several meV off.", "The lowest orders that were compared lie within 1 meV per magnetic atom of each other, so in this method the crystal would order only below about 10 K, if at all, unless other pairs of spins couple more strongly.", "The magnetic order is undecided, since the lowest states are too close to rank with confidence. One of them has opposed spins and no net moment, and the values are for another.", "No state is clearly lower than this one, of those found from 13 collinear starts. The list's distances and energies, per Co, are from rougher runs with fewer k-points, on the structure relaxed from parallel spins. With the full k-points, and relaxed only where that promised a gain, the best other state lies 0.1 meV per Co lower. That is so slight that parallel spins are shown by convention. In the rougher runs, an opposed order at 0.0 meV per Co has a gap in r²SCAN+U+rVV10 that is 0.08 eV wider than parallel spins'. The list leaves out further states, from −0.2 up.", "The electrons with a U may settle in several states, and this is the lowest that a search found in this cell."]}}